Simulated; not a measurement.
{"fragment": "SiH3OC(CH3)(CHC(CH3)(O))", "formula": "SiC5H10O2", "face": "Ru(0001)", "about": "Part of a network of reactions for the thermal atomic layer deposition of Ru on itself. The slab was cut from the crystal at rev-vdW-DF2's lattice (a = 2.711, c = 4.276 Å), and is 6.4 Å thick, with its lowest 50% of atoms held. In rev-vdW-DF2's tests of this slab with Cl, CO and an adatom, a finer k-mesh than the energies' moved an energy of adsorption by up to 0.01 eV (0.5%), a wider cell (where the site was the same) by 0.01 eV (0.6%), and more held layers by 0.07 eV (3.3%), where the percentages are of those energies' mean size.", "method": "Plane-wave PAW DFT. rev-vdW-DF2 made the structures and vibrations, from starts that learned potentials proposed, and r²SCAN+rVV10, optB88-vdW and RPBE are single points on those structures. optB88-vdW is close kin to rev-vdW-DF2, so their agreement shows little, and RPBE has no dispersion, so it binds large fragments too weakly. A star marks what is adsorbed. Each fragment is alone in its cell on a clean face, where a film that grows is crowded and rough. Energies are electronic, with no zero-point energy unless they say so. The slab is Ru64, with its lowest 32 atoms held, in a cell of 1.02 nm² by 25 Å, with a dipole correction. Its k-mesh is 2×2 shifted for structures and 3×3 shifted for energies, which are extrapolated from a Gaussian smearing of 0.2 eV. Each energy had a search for lower electronic states. rev-vdW-DF2's also tested for a magnet, and the other methods have spin only where it found one. Free molecules and solids were relaxed in rev-vdW-DF2 too, in cells and meshes of their own, and each method has one cutoff for them and the slab. Atoms count as bonded within 1.22 times the sum of their covalent radii plus 0.1 Å, and hollows of different stacking aren't told apart. Wavenumbers are with the slab held still, so by the reduced mass the stretch of a bond to one of its atoms is too low, by up to about half where that atom is much the lighter.", "search": "The learned potential PET-MAD relaxed 112 starts, which were made by bringing the free molecule down onto the face, and as that could put its centre on the slab, 72 more that were docked. It then tried 96 changes to the lowest. Another learned potential relaxed 144 more starts. DFT relaxed 5 of the proposed structures.", "known_errors": ["Against 9 binding energies of H, O and small molecules on Ru, Rh and Ir, derived from measurements, the mean absolute error was 0.33 eV (29% of the mean size) in rev-vdW-DF2, 0.49 (43%) in r²SCAN+rVV10, 0.33 (29%) in optB88-vdW and 0.29 (25%) in RPBE. In rev-vdW-DF2, all of them were too strong. RPBE's error is mostly that of NH₃ and two alkanes, which it binds too weakly or not at all. In rev-vdW-DF2, 7 differences between them of over 0.2 eV (0.61 on average) were 25% off, and 100% had the right sign. So rev-vdW-DF2 missed our pass mark (0.2 eV and 25%, with differences under 50% off and 85% right in sign). Trends between faces are barely tested. No measured case had a halogen, a precursor or a large ligand, or was on Mo or a compound.", "A random 75 early fragments were searched again, about three times as hard and from another seed. In rev-vdW-DF2 that found a state over 0.1 eV lower (3% of a mean formation energy) in 6 of them, by at most 0.8 eV. The larger ones among them had had about 50 to 65 starts on PET-MAD, where later ones have 112."], "first_starts_that_became_something_else_on_PET-MAD": {"SiH2OC(CH3)(CHC(CH3)(O))* + H*": 65, "SiHOC(CH3)(CHC(CH3)(O))* + 2 H*": 10, "SiOC(CH3)(CHC(CH3)(O))* + 3 H*": 6}, "run_times": ["a search for a fragment's poses with the learned potential PET-MAD (82 atoms): 1,191 s on 16 vCPUs (AMD EPYC).", "relaxations with a learned potential, and not DFT (82 atoms): 45 s on one shared H100.", "rev-vdW-DF2 relaxation of a slab, 6 runs (64 to 82 atoms): 29 to 451 s each on 16 vCPUs (AMD EPYC).", "rev-vdW-DF2 single point on a slab, with a search for lower electronic states, 2 runs (64 atoms): 18 to 319 s each on 16 vCPUs (AMD EPYC).", "r²SCAN+rVV10 single point on a slab, with a search for lower electronic states (64 atoms): 115 s on 16 vCPUs (AMD EPYC).", "optB88-vdW single point on a slab, with a search for lower electronic states (64 atoms): 35 s on 16 vCPUs (AMD EPYC).", "RPBE single point on a slab, with a search for lower electronic states (64 atoms): 31 s on 16 vCPUs (AMD EPYC)."]}